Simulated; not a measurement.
{"formula": "NiSeCl", "space_group": "Pmmn", "property": "relaxed structure and formation energy", "method": {"name": "r²SCAN+rVV10", "program": "dft", "known_error": "On layered crystals in our tests, it missed measured formation enthalpies by 0.08 eV per atom and volumes by 1.9% on average. Its competing phases and elements may have used any of our builds. Put on one zero, their energies agreed within 0.13 meV per atom in nine of ten, but about one magnetic run in fifty ended in another state."}, "notes": ["A learned potential took the relaxation's first steps, and DFT finished it. No distortion of lower symmetry was looked for, except any that an order of spins or orbitals brings, so the crystal may be unstable against one.", "The hull is built from a list of measured and predicted phases of these elements, in the same method. Most of those were relaxed by a learned potential and then loosely by DFT, which in a few left the potential's cell as it was.", "In our tests the cohesive energies of 22 transition metals missed by 0.4 eV per atom on average, and a compound carries its elements' errors in proportion.", "The states at the Fermi level are averaged over about 0.1 eV.", "Our list of phases has no other structure of this formula, so none was compared.", "Without a U, r²SCAN+rVV10 can turn an insulating oxide or halide with moments into a metal.", "r²SCAN+rVV10 can give a metal moments that are too large, or that the real one lacks, and can choose the wrong order."], "values": {"formation_energy_eV_per_atom": -0.621, "energy_above_hull_meV_per_atom": 117, "cohesive_energy_eV_per_atom": 3.6, "band_gap_eV": 0.0, "states_at_fermi_level_per_eV_per_atom": 0.32, "unenhanced_sommerfeld_coefficient_mJ_per_K2_per_mol_of_atoms": 0.76, "density_g_per_cm3": 5.0, "volume_Å3_per_atom": 19.17, "magnetic_order": "antiferromagnetic", "kind_of_order_is_decided_in_this_method": true, "net_moment_μB_per_formula_unit": 0.0, "dimensions_of_bonding": 2, "is_polar": false, "nearest_neighbours_Å": {"Ni–Cl": 2.26, "Ni–Se": 2.33}, "neighbours": {"Ni": "2 Cl at 2.26 Å and 4 Se (2 at 2.33 and 2 at 2.55 Å) [NiCl₂Se₄ octahedron, angles 87 to 94°]", "Se": "4 Ni (2 at 2.33 and 2 at 2.55 Å)", "Cl": "2 Ni at 2.26 Å (94° apart)"}, "shortest_distances_of_other_pairs_Å": {"Ni–Ni": 3.31}, "lowest_mixture_of_other_formulas": [{"formula": "NiCl2", "space_group": "R-3m", "share_of_atoms": 0.5, "formation_energy_eV_per_atom": -1.129, "structure_is_from": "the Materials Project"}, {"formula": "NiSe2", "space_group": "Pa-3", "share_of_atoms": 0.5, "formation_energy_eV_per_atom": -0.346, "structure_is_from": "the Materials Project"}], "energy_above_that_mixture_meV_per_atom": 117}, "structure": {"origin_choice": 2, "cell": {"a": 3.309, "b": 5.08, "c": 6.843}, "sites": [["Ni", "2a", 0.25, 0.25, 0.1359], ["Se", "2b", 0.25, 0.75, 0.104], ["Cl", "2b", 0.25, 0.75, 0.6385]], "relaxed_in": "r²SCAN+rVV10", "before_relaxation": {"source": "a calculated one, made by putting other elements into a structure from the Materials Project or the Crystallography Open Database and relaxing it with the learned potential PET-OMat", "space_group": "Pmmn", "origin_choice": 2, "cell": {"a": 3.363, "b": 5.101, "c": 8.077}, "sites": [["Ni", "2a", 0.25, 0.25, 0.1222], ["Se", "2b", 0.25, 0.75, 0.078], ["Cl", "2b", 0.25, 0.75, 0.6871]]}}, "notes_on_the_results": {"notes": ["Through its 4 Se and 2 Cl, Ni shares edges with 6 Ni, and corners with 2 Ni (Ni–Se–Ni 170°).", "The strongest bonds, judged by their lengths, form layers, and the shortest contact between those is Cl–Cl at 3.58 Å.", "The formation energy is relative to ferromagnetic fcc Ni, trigonal Se and Cl₂ molecules."]}, "run_times": {"relaxation_and_ground_state": ["r²SCAN+rVV10 single point, 11 runs (6 atoms): from 10 s (360 k-points, light settings) to 27 s (324 k-points, spin-polarised, light settings) on 4 vCPUs, summing to 3.0 min.", "r²SCAN+rVV10 single point, 12 runs (spin-polarised, light settings): from 7 s (12 atoms, 192 k-points) to 24 s (24 atoms, 96 k-points) on 16 vCPUs, summing to 2.2 min.", "r²SCAN+rVV10 relaxation, 7 runs: from 11 s (6 atoms, 320 k-points, spin-polarised, 7 steps) to 36 s (6 atoms, 770 k-points, spin-polarised, 7 steps) on 16 vCPUs, summing to 2.7 min.", "r²SCAN+rVV10 relaxation, 3 runs (6 atoms): from 16 s (320 k-points, 7 steps) to 41 s (288 k-points, spin-polarised, 10 steps) on 4 vCPUs (Intel Xeon 6975P-C), summing to 94 s.", "r²SCAN+rVV10 single point with band energies (12 atoms, 384 k-points, bands at 298 k-points, spin-polarised): 39 s on 16 vCPUs (AMD EPYC).", "Together these used 1.8 vCPU-hours."]}}